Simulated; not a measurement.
{"formula": "MgHf2Ga9", "space_group": "P4/mmm", "property": "plasma frequency and Fermi velocity", "method": {"name": "r²SCAN", "program": "The DFT code and BoltzTraP2 26.3.1", "known_error": "In our tests on 28 metals, its plasma frequencies missed the measured ones by 13% in the median and were mostly too high, most of all in the magnets Fe and FeSn, at 1.7 and 2.6 times the measured."}, "notes": ["BoltzTraP2 interpolated the bands from 4416 irreducible k-points. The sums over the Fermi surface are at 300 K, without spin–orbit coupling. The plasma frequency is Drude's, unscreened. All electrons are taken to have one mean free path λ, which isn't calculated. Correlations that make electrons heavier are left out."], "structure": {"cell": {"a": 4.056, "c": 12.419}, "sites": [["Mg", "1a", 0, 0, 0], ["Hf", "2g", 0, 0, 0.339], ["Ga", "1c", 0.5, 0.5, 0], ["Ga", "2e", 0, 0.5, 0.5], ["Ga", "2h", 0.5, 0.5, 0.3334], ["Ga", "4i", 0, 0.5, 0.1667]], "relaxed_in": "r²SCAN", "starting_structure": "a calculated one from the Alexandria database"}, "values": {"plasma_frequency_eV": 6.07, "rms_fermi_velocity_1e5_m_per_s": 8.21, "resistivity_times_mean_free_path_1e-16_ohm_m2": 12.0, "lowest_plasma_frequency_eV": 5.68, "highest_plasma_frequency_eV": 6.25, "resistivity_times_mean_free_path_along_best_axis_1e-16_ohm_m2": 11.4, "resistivity_times_mean_free_path_along_worst_axis_1e-16_ohm_m2": 13.5}, "ground_state": {"method": "r²SCAN", "program": "dft", "energy_above_hull_meV_per_atom": 73, "magnetic_order": "none"}, "notes_on_the_results": {"notes": ["The plasma frequency is 6.25 eV in the ab plane and 5.68 along c, with a root mean square of 6.07. On their own k-mesh, these sums have 0.36 states per eV and atom at the Fermi level.", "The resistivity times λ is 11.4 × 10⁻¹⁶ Ω m² in the ab plane and 13.5 along c, with a harmonic mean of 12.0."]}, "run_times": {"this_property": ["r²SCAN single point with band energies (12 atoms, 256 k-points, bands at 50 k-points): 20 s on 4 vCPUs (AMD EPYC).", "r²SCAN single point with band energies, 12 runs (12 atoms, 256 k-points): from 12 s (bands at 270 k-points) to 55 s (bands at 1,656 k-points) on 16 vCPUs (AMD EPYC), summing to 5.8 min.", "BoltzTraP2, band interpolation and Boltzmann transport, 5 runs (12 atoms, 7 bands): from 12 s (270 irreducible k-points) to 37 s (1,656 irreducible k-points) on 4 vCPUs (AMD EPYC), summing to 92 s.", "BoltzTraP2, band interpolation and Boltzmann transport (12 atoms, 7 bands, 4,416 irreducible k-points): 2.9 min on 32 vCPUs (AMD EPYC).", "Together these used 3.2 vCPU-hours."]}}